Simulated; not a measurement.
{"material": "amorphous Ge₁₈Se₅₀Te₃₂", "nominal_atomic_percent": {"Ge": 18.0, "Se": 50.0, "Te": 32.0}, "how_its_cells_were_made": "A learned potential (a NEP) cooled 6 melts of about 100 atoms (starting temperature 1200 K) at 0.7 K/ps, under 0.3 GPa, and another, PET-MAD, annealed them. VASP, in r²SCAN+rVV10 without spin, then relaxed each glass's atoms and volume at 0 K. The melts were cooled under a load, which was chosen to bring six trial glasses near their measured densities. So fast a quench leaves more disorder than a real glass has, and the composition may really crystallise or unmix.", "cell": "Number 2 of 5. One cell's values scatter about the glass's.", "atoms_in_the_cell": {"Ge": 18, "Se": 50, "Te": 32}, "structure": {"method": "A learned potential's quench, last relaxed in r²SCAN+rVV10 by our DFT code.", "cubic_cell_side_angstrom": 14.866, "positions_angstrom": {"Ge": [[13.04, 4.4, 7.93], [14.82, 12.47, 10.5], [1.94, 11.38, 4.73], [14.15, 4.42, 13.45], [7.69, 4.67, 11.92], [1.0, 1.48, 14.82], [4.92, 6.72, 11.38], [13.7, 1.44, 7.46], [1.41, 4.83, 1.51], [1.27, 8.28, 2.84], [4.34, 8.77, 8.64], [3.99, 2.18, 1.88], [1.79, 8.15, 10.91], [11.19, 5.22, 12.78], [5.16, 11.32, 6.56], [8.54, 5.75, 0.32], [4.12, 10.44, 1.85], [12.31, 13.24, 8.85]], "Se": [[8.87, 9.84, 12.79], [9.88, 4.3, 11.04], [6.23, 12.12, 4.59], [12.21, 14.56, 6.86], [2.27, 12.81, 10.03], [0.49, 6.12, 14.6], [0.6, 2.57, 12.73], [6.29, 3.55, 10.33], [8.69, 1.01, 11.5], [10.03, 7.02, 13.79], [7.5, 3.83, 14.15], [2.03, 9.02, 4.95], [5.2, 10.49, 10.08], [13.77, 11.35, 8.71], [14.73, 11.37, 12.64], [0.24, 2.78, 1.8], [3.52, 5.13, 12.49], [1.08, 0.66, 7.37], [13.24, 5.7, 11.64], [2.9, 8.47, 1.15], [14.63, 12.27, 4.83], [2.79, 12.21, 2.69], [5.17, 8.95, 6.45], [13.21, 2.62, 9.49], [14.24, 9.48, 2.01], [3.28, 0.83, 0.04], [1.95, 9.03, 8.72], [9.83, 4.8, 2.1], [13.36, 14.36, 10.68], [3.81, 8.71, 12.08], [2.86, 1.47, 3.85], [4.96, 11.24, 14.66], [4.98, 6.52, 9.03], [2.96, 12.24, 6.71], [6.92, 7.28, 1.12], [10.04, 12.67, 9.28], [13.24, 3.18, 5.9], [11.02, 5.69, 7.96], [0.02, 14.21, 0.2], [6.47, 11.79, 8.48], [7.15, 6.99, 12.1], [8.82, 3.12, 7.56], [0.84, 6.01, 3.5], [8.59, 13.83, 3.32], [14.83, 5.95, 8.03], [3.73, 4.46, 1.2], [12.1, 3.76, 14.44], [2.76, 11.46, 13.69], [11.74, 6.43, 5.82], [9.73, 9.96, 6.51]], "Te": [[2.14, 2.71, 8.47], [10.16, 10.52, 1.24], [9.13, 0.82, 14.04], [2.9, 13.63, 12.32], [2.61, 4.37, 6.33], [11.22, 10.24, 11.87], [7.61, 12.06, 12.42], [6.01, 5.94, 3.2], [14.4, 8.91, 12.05], [12.47, 14.86, 14.46], [6.41, 14.78, 11.37], [13.15, 10.18, 4.2], [10.54, 12.25, 3.42], [12.32, 0.6, 2.34], [9.88, 13.03, 13.82], [1.7, 5.5, 10.73], [6.45, 1.71, 2.07], [5.28, 4.05, 5.8], [4.9, 2.23, 12.01], [6.31, 9.99, 3.23], [5.17, 0.81, 7.95], [8.85, 8.83, 8.6], [7.72, 6.49, 5.34], [9.03, 4.04, 5.18], [5.22, 1.24, 4.99], [10.48, 8.53, 3.3], [9.77, 1.26, 2.67], [11.17, 8.27, 9.91], [11.8, 6.43, 2.17], [7.79, 0.79, 7.15], [13.87, 7.79, 6.36], [9.39, 12.52, 6.83]]}}, "density": {"method": "The volume that VASP's r²SCAN+rVV10 gave after the learned potential's quench.", "known_error": "It was about 4% under the measured density in 32 chalcogenide glasses and films.", "g_per_cm3": 4.72}, "thermal_conductivity": {"method": "Calculated by the harmonic theory of Allen and Feldman, in r²SCAN+rVV10 without spin, by our plane-wave PAW DFT code. That relaxed the cell's atoms again at its volume, to 0.003 eV/Å, and found its force constants by perturbation theory, at 300 eV and Γ. They were interpolated to 4×4×4 wavevectors, with the long-ranged forces of the Born charges. A mode's diffusivity sums its couplings to the others by the heat flux, and we gave that sum's delta function a Gaussian's standard deviation of 0.33 meV, which is four spacings of the lower half of the modes. The modes have Bose–Einstein statistics, and the structure is frozen at every temperature. Anharmonicity, the long free paths of sound waves, any electrons' heat and a film's interfaces are left out.", "known_error": "It usually reads low, and it failed its check on changes. For about 35 chalcogenide glasses and films at room temperature, it gave a median of about 0.75 of the measured value, and 0.6 to 1.15 for eight in ten. Most bulk selenides read about 0.7, as did Ge₂Sb₂Te₅, the best-measured film, while one laboratory's films and two Te-rich glasses mostly read high. It followed the changes among bulk Ge–Ga–Se glasses, but among like tellurides it did worse than assuming none. Other temperatures are unchecked, and many such glasses soften or crystallise below 600 K.", "cautions": ["Some of these results are doubtful; see the notes after them."], "at_300_k_w_per_m_k": 0.125, "along_x_y_and_z_at_300_k_w_per_m_k": [0.141, 0.117, 0.115], "by_temperature_w_per_m_k": {"100 K": 0.116, "150 K": 0.121, "200 K": 0.123, "250 K": 0.124, "300 K": 0.125, "400 K": 0.125, "500 K": 0.126, "600 K": 0.126}, "notes_on_the_results": {"cautions": ["In this cell, some interpolated modes away from Γ are imaginary, and are left out."]}}, "dielectric_response": {"method": "Perturbation theory in r²SCAN+rVV10 by our DFT code, on one shifted k-point, with the ions' part from the harmonic modes at Γ. One soft mode can dominate that part in a cell.", "known_error": "These weren't checked against measurements, and defect levels in a quenched cell's gap can inflate them. In 99 chalcogenide cells the electronic constant was a median 6% above that of a method in VASP, and the static one 9%. In this cell, the program warned that the k-points may be too few for this response.", "electronic_dielectric_constant": 9.33, "static_dielectric_constant": 14.1, "mean_born_charges_e": {"Ge": 2.47, "Se": -1.16, "Te": 0.42}}, "notes_on_the_results": {"remarks": ["One melt gave no relaxation. The relaxation stalled."]}, "run_times": ["r²SCAN+rVV10 relaxation, perturbation theory with a field and Allen–Feldman sums in our DFT code (100 atoms): 2,455 s on 16 vCPUs (AMD EPYC)."]}